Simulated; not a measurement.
{"formula": "KNaTeO3·3H2O", "space_group": "P31c", "property": "lattice thermal conductivity", "of": {"temperature_K": 300}, "method": {"name": "the phonons' Boltzmann equation with three-phonon, four-phonon and isotope scattering, and wave-like tunnelling between branches, on forces from r²SCAN", "program": "The DFT code, and phono3py 4.13, with our own scripts for the force constants, the four-phonon rates and the isotopes' scattering", "known_error": "In our test of r²SCAN near 300 K on 7 crystals with such strongly damped phonons, it was typically a factor of 1.4 from the measured value, and mostly too low. None of those was a metal or a magnet, or held hydrogen. Our first tests had four-phonon rates from the quartic constants alone. With this record's method, on r²SCAN's or r²SCAN+rVV10's forces from the DFT code, 68 crystals' conductivities near 300 K lay a median of 12% above their measured values, and missed them by a factor of 1.3 on average. Most of those have no molecular ion."}, "notes": ["The conductivity is a mean over directions, for the perfect lattice as it is at 0 K, whether or not that survives to this temperature.", "The force constants were fitted to the forces in 48 randomly displaced supercells, with Born charges found by perturbation theory with r²SCAN.", "The strongest bonds set the cubic forces' share, which says little of a loosely held atom.", "The carriers' medians are weighted by the heat that each mode carries, and that of the free path needn't be the product of the other two. These medians follow whichever modes still carry the heat, so more scattering can raise them.", "Branches are counted from the lowest at each wavevector.", "The phonons' mesh has 245 wavevectors, and a listed mode's share of the heat is that of all its equivalent wavevectors together. The modes nearest Γ also stand for the longer waves that the mesh misses, so their shares, and those of the lowest frequencies, depend on the mesh.", "Tunnelling between branches is in the conductivity, and is left out of the shares of the heat and of the medians.", "Hydrogen's zero-point motion is large, and its effect on the force constants is left out. In our test, r²SCAN gave LiH 1.5 times its measured conductivity, and NaH 3 times a pressed pellet's.", "An element's sites are numbered in the order in which the structure lists them.", "Wavevectors q are in the reciprocal axes of the conventional cell.", "The values leave out spin–orbit coupling.", "The remaining notes are on the crystal's structure and ground state.", "The gap in r²SCAN is typically 20 to 30% too narrow, by our tests."], "caution": "Some of these results are doubtful; see the notes after them.", "values": {"conductivity_W_per_m_K": 1.3, "conductivity_by_axis_W_per_m_K": {"a": 1.3, "b": 1.3, "c": 1.3}, "isotopically_pure_conductivity_W_per_m_K": 1.3, "conductivity_in_100_nm_grains_W_per_m_K": 1.2, "conductivity_by_axis_within_one_100_nm_grain_W_per_m_K": {"a": 1.2, "b": 1.2, "c": 1.1}, "frequency_below_which_heat_is_carried_in_100_nm_grains_cm-1": {"50%": 42, "90%": 137}, "percent_of_heat_by_the_lowest_three_branches_in_100_nm_grains": 72, "lattice_thermal_diffusivity_mm2_per_s": 0.57, "isochoric_heat_capacity_MJ_per_m3_K": 2.27, "heat_carriers": {"median_free_path_nm": null, "median_speed_km_per_s": 2.1, "median_lifetime_ps": null, "percent_of_heat_capacity_that_carries_half_the_heat": null}, "frequency_below_which_heat_is_carried_cm-1": {"50%": 40, "90%": 116}, "percent_of_heat_by_frequency_cm-1": {"0 to 40": 50, "40 to 60": 28, "60 to 80": 8, "80 to 100": 3, "100 to 120": 2, "120 to 140": 1, "140 to 160": 2, "160 to 180": 1, "180 to 200": 1, "over 200": 4}, "percent_of_heat_by_branch": {"1": 30, "2": 23, "3": 23, "4": 3, "5": 5, "6": 1, "7 to 90": 14}, "modes_that_carry_the_most_heat": [{"branch": 1, "at": "q = (1/7, 0, 0)", "equivalent_wavevectors": 6, "frequency_cm-1": 20, "speed_km_per_s": 2.3, "lifetime_ps": null, "percent_of_heat": null}, {"branch": 3, "at": "q = (1/7, 0, 0)", "equivalent_wavevectors": 6, "frequency_cm-1": 34, "speed_km_per_s": 3.8, "lifetime_ps": null, "percent_of_heat": null}, {"branch": 1, "at": "q = (1/7, 0, 1/5)", "equivalent_wavevectors": 12, "frequency_cm-1": 25, "speed_km_per_s": 2.1, "lifetime_ps": null, "percent_of_heat": null}, {"branch": 3, "at": "q = (0, 0, 1/5)", "equivalent_wavevectors": 2, "frequency_cm-1": 29, "speed_km_per_s": 3.8, "lifetime_ps": null, "percent_of_heat": null}, {"branch": 3, "at": "q = (1/7, 0, 1/5)", "equivalent_wavevectors": 12, "frequency_cm-1": 46, "speed_km_per_s": 3.6, "lifetime_ps": null, "percent_of_heat": null}, {"branch": 2, "at": "q = (1/7, 0, 1/5)", "equivalent_wavevectors": 12, "frequency_cm-1": 27, "speed_km_per_s": 2.3, "lifetime_ps": null, "percent_of_heat": null}, {"branch": 2, "at": "q = (1/7, 0, 0)", "equivalent_wavevectors": 6, "frequency_cm-1": 21, "speed_km_per_s": 2.5, "lifetime_ps": null, "percent_of_heat": null}, {"branch": 1, "at": "q = (1/7, 0, 2/5)", "equivalent_wavevectors": 12, "frequency_cm-1": 38, "speed_km_per_s": 2.1, "lifetime_ps": null, "percent_of_heat": null}], "heat_capacity_weighted_anharmonic_linewidth_percent_of_frequency": 5.3, "cubic_forces_at_classical_thermal_displacements_percent_of_harmonic": 21, "four_phonon_percent_of_heat_carrying_phonons_scattering": 11, "tunnelling_percent_of_conductivity": 35}, "structure": {"cell": {"a": 6.518, "c": 8.863}, "sites": [["K", "2b", "1/3", "2/3", 0], ["Na", "2b", "1/3", "2/3", 0.4283], ["H", "6c", 0.0232, 0.4319, 0.707], ["H", "6c", 0.0565, 0.6829, 0.6971], ["Te", "2a", 0, 0, 0.4694], ["O", "6c", 0.0049, 0.5491, 0.2648], ["O", "6c", 0.0937, 0.2888, 0.5657]], "relaxed_in": "r²SCAN", "starting_structure": "a measured one from the Crystallography Open Database"}, "ground_state": {"method": "r²SCAN", "program": "dft", "energy_above_hull_meV_per_atom": 0, "magnetic_order": "none"}, "notes_on_the_results": {"notes": ["The isotopes' scattering is by Tamura's formula, with each atom's density of modes from our own sum over 11,111 wavevectors, in place of phono3py's widths.", "The four-phonon rates are our own sum of the golden rule. Beside the quartic constants, their amplitude has the cubic ones in second order, which cancel much of the quartic term where stiff bonds swing.", "Resonances, which the three-phonon rates already count, are subtracted from the four-phonon ones, and a rate that then falls below zero is set to zero.", "In a piezoelectric crystal single modes' lifetimes are sensitive to the dynamical quadrupoles, which are left out. So the listed modes have no lifetimes or shares of the heat, and only the speed is given for the carriers.", "The conductivity would be 9% higher without four-phonon scattering, and unchanged in the relaxation-time approximation.", "Our own correction for the longest sound waves, which phono3py's mesh samples poorly, gives 12% of the conductivity.", "The grains' walls are taken to scatter every phonon. The conductivity in grains includes 0.45 W/(m K) of tunnelling, which was calculated again with the walls' scattering added to the modes' widths. The values by axis within one grain include tunnelling.", "Tunnelling isn't calculated again for the mean values without four-phonon scattering and with one isotope of each element, but is held at 0.45 W/(m K).", "By the fitted force constants, the lowest optical mode at Γ is 59 cm⁻¹, moving the atoms mostly perpendicular to c, with 70% of its kinetic energy on Te and 23% on O (15% on O2); and the lowest mode of the waves that double the cell, at A, is 43 cm⁻¹, moving the atoms mostly perpendicular to c, with 53% of its kinetic energy on Te, 28% on O (16% on O2 and 13% on O1) and 11% on K. A mode can be low because its atoms are heavy, so these shares needn't show which atom is held most loosely.", "At 300 K its phonons are strongly damped. Heat then also shifts their frequencies, which is left out, and can change the value by a third or more.", "A separate calculation of its harmonic spectrum, by frozen waves, found no imaginary mode at its own wavevectors."]}, "run_times": {"this_property": ["Drawing of randomly displaced supercells: 2 s on 4 vCPUs (Intel Xeon).", "r²SCAN single point, 52 runs: from 6 s (90 atoms, 4 k-points) to 20 s (150 atoms, 6 k-points) on 16 vCPUs (AMD EPYC), summing to 11 min.", "r²SCAN DFPT permittivity and Born charges with their ground state (30 atoms, 24 k-points, further k-points of its own for the field's response): 12 s on 16 vCPUs (AMD EPYC).", "phono3py and our own script, phonon Boltzmann transport with three-phonon scattering and randomly sampled four-phonon processes, after a fit of force constants to given forces (30 atoms, 245 three-phonon q-points): 28 min on 16 vCPUs (AMD EPYC).", "Together these used 10 vCPU-hours."]}}